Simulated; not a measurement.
{"formula": "AgScO2", "space_group": "P6_3/mmc", "property": "band gap under pressure", "method": {"name": "r²SCAN, from cells of slightly less and more volume with the shape and atoms relaxed, at 0 K", "program": "dft", "known_error": "In our tests of r²SCAN on nine mostly stiff crystals without moments, the gap's dE/d ln V was on average 1.0 eV from the measured one and its dE/dP 7 meV per GPa, though a soft crystal's error per GPa can be many times that."}, "notes": ["The remaining notes are on the crystal's structure and ground state.", "r²SCAN puts Cu's and Ag's filled d levels too high, so such a compound's gap is typically 0.8 to 1.5 eV too narrow, and can close."], "structure": {"cell": {"a": 3.204, "c": 12.401}, "sites": [["Ag", "2c", "1/3", "2/3", 0.25], ["Sc", "2a", 0, 0, 0], ["O", "4f", "1/3", "2/3", 0.0826]], "relaxed_in": "r²SCAN", "starting_structure": "a calculated one from the Materials Project"}, "values": {"gap_slope_with_pressure_meV_per_GPa": 7.8, "gap_slope_with_log_volume_eV": -1.04, "least_direct_gap_slope_with_log_volume_eV": -2.99, "hydrostatic_bulk_modulus_GPa": 133}, "ground_state": {"method": "r²SCAN", "program": "dft", "energy_above_hull_meV_per_atom": 0, "band_gap_eV": 2.56, "magnetic_order": "none"}, "notes_on_the_results": {"notes": ["With 2% less and more volume (steps of 0.02 in ln V), and the shape and atoms relaxed, the pressure changes by +2.76 and −2.54 GPa, which is a bulk modulus of 133 GPa. Each 1% of volume changes a by 0.41% and c by 0.18%.", "The r²SCAN gap changes by +20 meV when squeezed and by −22 meV when stretched, so dE/d ln V is −1.04 eV and dE/dP is 7.8 meV per GPa.", "The least direct gap changes by +60 meV when squeezed and by −60 meV when stretched, so its dE/d ln V is −2.99 eV and its dE/dP is 22.6 meV per GPa."]}, "run_times": {"this_property": ["r²SCAN relaxation in a fixed cell, 5 runs (8 atoms, 432 k-points): from 10 s (1 step) to 16 s (3 steps) on 4 vCPUs (AMD EPYC), summing to 64 s.", "r²SCAN single point with band energies, 3 runs (8 atoms, 98 k-points, bands at 44 k-points): 7 s each on 4 vCPUs (AMD EPYC), summing to 21 s.", "Together these used 5.7 vCPU-minutes."]}}